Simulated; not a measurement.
{"formula": "BiB2O4F", "space_group": "P3_2", "property": "large polarons", "method": {"name": "r²SCAN, by Fröhlich's model and Feynman's solution of it, from the band masses, the Born charges and the vibrations at Γ", "program": "dft", "known_error": "In our tests on six simple semiconductors and halides, the electrons' coupling lay within 20% of the value that follows from measurements in five (listed by Devreese, arXiv:cond-mat/0004497) and was half of it in CuCl (whose measured phonon we took from memory), and holes, edges of d or f bands and compounds of Pb, Bi or Po weren't tested."}, "notes": ["Spin–orbit coupling is left out. Where an edge is made of the levels of Bi, other than s levels, it can change that carrier's mass severalfold, and the other values change with the mass.", "Masses are in electron masses, at the polar phonons' energy from each band edge, and α is the Fröhlich coupling. The model leaves out short-range forces, which can trap a carrier whatever its α.", "Here k is in the reciprocal vectors of the cell that is given.", "The remaining notes are on the crystal's structure and ground state.", "With spin–orbit coupling a gap in r²SCAN is usually too narrow, so it needn't be nearer the real one than the gap without."], "values": {"electron_frohlich_coupling": 4.55, "electron_polaron_binding_meV": 282, "electron_polaron_mass_m_e": null, "hole_frohlich_coupling": null, "hole_polaron_binding_meV": null, "hole_polaron_mass_m_e": null, "mean_longitudinal_polar_phonon_meV": 58}, "structure": {"cell": {"a": 6.722, "c": 6.47}, "sites": [["Bi", "3a", 0.0393, 0.4331, 0], ["B", "3a", 0.017, 0.3965, 0.4506], ["B", "3a", 0.0237, 0.9035, 0.0018], ["O", "3a", 0.0375, 0.0946, 0.886], ["O", "3a", 0.149, 0.5914, 0.3149], ["O", "3a", 0.1529, 0.3528, 0.6007], ["O", "3a", 0.3108, 0.1089, 0.6404], ["F", "3a", 0.5763, 0.1445, 0.9025]], "relaxed_in": "r²SCAN", "starting_structure": "a measured one from the Crystallography Open Database"}, "ground_state": {"method": "r²SCAN", "program": "dft", "energy_above_hull_meV_per_atom": 0, "magnetic_order": "none"}, "notes_on_the_results": {"notes": ["ε∞ is 3.62 and ε₀ is 14.1, and 1/ε∞ − 1/ε₀, as a mean over directions, is 0.205. The longitudinal polar modes that screen most lie between 28 and 144 meV. One mean stands for them only roughly.", "Electrons, at a point near k = (0.45, −0.37, 0.43): the conductivity mass is 1.9, and α uses ⟨√m⟩² = 1.8. Summed over the polar modes, α is 4.55, and with a mean phonon of 58 meV the length √(ħ/2mω) is 6.1 Å. The polaron is bound by 282 meV, and its mass is 6.9. With the band's anisotropy, the coupling adds to the polaron's mass, to first order, as α = 5.11 would in a round band. By direction and band, the masses run from about 0.99 to 4.5 or more, so one mass stands for them only roughly. The band is no ellipsoid, and by a rough estimate its warping could change the polaron's mass by over a fifth. So the polaron's mass counts as no value.", "Holes, at a point near k = (0.33, 0.33, 0.16): the conductivity mass is 6.1, and α uses ⟨√m⟩² = 4.9. Summed over the polar modes, α is 7.44, and with a mean phonon of 58 meV the length √(ħ/2mω) is 3.7 Å. The polaron is bound by 509 meV, and its mass is 130. The polaron's binding and mass are unsure, since so strongly coupled a carrier may well trap itself and hop, which a large polaron's model doesn't describe. Many carriers would lie further from the edge than the band was followed, so the conductivity mass and the polaron's mass are rough. None of these numbers for the holes counts as a value, since in r²SCAN another valley at a point near k = (0.5, −0.47, 0.42), or a flat stretch of the band, lies within 0.05 eV of their edge, and the model leaves that out.", "Each band within 0.12 eV of an edge is calculated out to 0.4 Å⁻¹ from it, and interpolated smoothly between the calculated directions. The conductivity mass is from the carriers' mean squared speed in those bands, by Boltzmann's weights. Their kT is set to two fifths of the phonons' energy, so that a parabolic band's current would be carried at that energy.", "For the coupling and the range of masses, a band is taken as a parabola in each direction, which understates α and the polaron's mass where it flattens further out. Where it doesn't reach the phonons' energy, the parabola is fitted where it comes nearest to that, and is rough. In the coupling, a split-off band counts by its Boltzmann factor at 300 K, or is left out if it's over 0.04 eV away and flat in some direction. A polaron's mass is the conductivity mass times the factor that Feynman's whole solution gives for the ellipsoid that best fits its band.", "The remaining notes are on the crystal's structure and ground state.", "Without spin–orbit coupling, a wide gap in r²SCAN of an oxide of Bi is typically within about 10% of the measured edge of absorption."]}, "run_times": {"this_property": ["r²SCAN DFPT Γ-point phonons, permittivity and Born charges with their ground state (24 atoms, 4×4×4 k-mesh, 4×4×4 k-mesh for the density and further k-points of its own for the field's response): 48 s on 16 vCPUs (AMD EPYC).", "r²SCAN single point with band energies, 4 runs (24 atoms, 4×4×4 k-mesh): from 7 s (bands at 42 k-points) to 28 s (bands at 393 k-points) on 16 vCPUs (AMD EPYC), summing to 64 s.", "r²SCAN single point with band energies, 2 runs (24 atoms, 4×4×4 k-mesh, bands at 1 k-point): 10 to 12 s each on 4 vCPUs (AMD EPYC).", "Together these used 31 vCPU-minutes."]}}